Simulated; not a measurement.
{"title": "A matched pair for the selective deposition of HfO₂: HfCl₄, with Hhfac as the inhibitor, on W(110) and on SiO₂", "precursor": "HfCl₄ [hafnium tetrachloride]", "inhibitor": "Hhfac [hexafluoroacetylacetone (enol)]", "co-reactant": "H₂O [water]", "series": ["Selective deposition: HfCl₄ [hafnium tetrachloride], after each inhibitor, on two surfaces. The first is bare W(110), and the second is amorphous SiO₂ with 4.1 OH per nm²"], "method": "Plane-wave PAW DFT, on periodic slabs. Learned potentials quenched any glass and proposed the poses and paths, and r²SCAN+rVV10 refined the lowest, so it gives the structures, bond lengths and charges. The other functionals' energies are single points on those structures, with hybrids only where the slab has a gap. A lower pose or path may exist, and only a few sorts of first reaction were searched. On a layer those were up to three sorts at what is left of the surface, and one attack on the inhibitor.", "known_errors": "Such calculations failed our test of whether they predict a measured selectivity. A kinetic rule, which we fixed beforehand, turned their energies into a call of growth on one surface, on the other, or with no selectivity. It was right for 22 of 50 published cases (44%), where always saying “no selectivity” is right for 25. Of the 25 selective cases it got 6 and had 3 backwards, and it called 9 of the other 25 selective. Where all the functionals agreed it was right for 19 of 38. On 24 further cases it got 11, as does that same guess. This tests the slabs, the energies and that rule together, and says nothing of any one energy's accuracy. The simpler comparisons of rates that are given here weren't tested themselves, and neither they nor the methods' agreement should be read as a forecast of whether or where a film grows. Each surface is one small, ideal patch, which is taken to stay as it is. A rate is that of the most reactive site that was found, however scarce, so a face with few such sites can seem as reactive as one with many. Steps, grain boundaries, dirt, later reactions, the precursor's decomposition in the gas and the growth of nuclei are left out, so a ratio of first steps' rates isn't a film's selectivity. This method's transition states missed our check against measurements: r²SCAN+rVV10 put 18 of 19, mostly of small molecules on silicon and metals, lower against the gas than experiments do, and was off by 0.38 eV on average (76% of their mean size, or 3.7 decades in a rate at 250 °C), and rev-vdW-DF2 by 0.30 eV (59%). A second check judged r²SCAN+rVV10's mean errors by pass marks that we fixed beforehand. Its measurements are mostly of small molecules, and its desorptions mostly of weakly bound ones, near 200 K. The 55 free-energy barriers to desorption from metals were 22% off, mostly too high, which passes, but is no better than guessing one value for all (rev-vdW-DF2 was 30% off, mostly too low, and misses). Without Au and Ag r²SCAN+rVV10's error is 32%, which would miss. The 31 on bare oxides and graphite were 18% off, which passes (rev-vdW-DF2 was 29% off, and misses). The 20 prefactors of desorption were 1.5 decades off, mostly too high, which only just passes, but is no better than guessing one value for all. The 16 free-energy barriers to a first reaction on metals were 26% off, mostly too low, which misses (rev-vdW-DF2 was 26% off, mostly too low, and misses). The 14 free-energy barriers to a layer's decomposition on metals were 51% off, mostly too high, which misses, and is no better than guessing one value for all (rev-vdW-DF2 was 50% off, and misses). The worst was four times too high, in a perfect layer that left its fragments no free site, and 3 more layers gave no value. The 10 chances that a precursor reacts at a collision were 4.2 decades off, too high in 8, which misses, and is no better than guessing one value for all (rev-vdW-DF2 was 4.0 decades off, too high in 8, and misses). About half of those references are our estimates from the dose that saturates a face, whereas the calculation is for its best site. The 12 chances that H₂ or CH₄ reacts at a collision with a metal were 1.6 decades off, too high in 12, which passes (rev-vdW-DF2 was 1.0 decades off, too high in 10, and passes). The 43 full layers' densities were 27% off, which misses. On metals the outcome was right for 42 of 43 molecules that react on heating, and 18 of 27 that leave whole, which misses. Another 5 of its slowest cases hadn't ended. No rate was checked for a precursor of Mo, Ru or Hf, on a native oxide, or for any precursor on a layer. The SiO₂ slab isn't in its lowest form. The values here count from the slab as it was prepared, unless they say otherwise.", "definitions": "Energies are electronic ones, in eV, with no zero-point term. A binding energy, a top and a reaction energy count from the surface and the molecule apart, and are negative where they lie lower. A reaction's top is its highest saddle, or what stands in for one, and its products may lie higher still. Its barrier is that top above the whole molecule's bound state, as it's given. No barrier was searched between that state and the gas or a path's start, so the desorption barrier is taken as the binding's size. A reaction's values are those of the site where its path was followed, and its product may lie lower at another. A table of the fastest reaction's rates takes each method's own fastest at each temperature. But on a layer each reaction's way in from the gas was followed too, and gives the top where it's the harder step. A layer's loss counts from the intact layer, with any co-reactant apart. It's that of one of the better-held molecules, so a weaker one may go sooner, and the last ones later. A method that has no value for it is given r²SCAN+rVV10's in the fates. Those and the uptakes are a freshly dosed layer's, before any co-reactant. A star marks what is bound to the surface, and ·H a molecule or ligand that has taken up a hydrogen.", "rates": {"about": "Rates are by transition-state theory, from each named method's energies on r²SCAN+rVV10's structures, with a value for each temperature. The spread is the range of the methods' logarithms. rev-vdW-DF2 and optB88-vdW are close kin, so their agreement shows little. Gases are ideal, with their translation, rigid rotation, symmetry number and spin. Calculated vibrations are r²SCAN+rVV10's harmonic ones, of the whole molecule and of the surface's light atoms that it engages. A small imaginary one counts as real, and any under 50 cm⁻¹ is raised to that. Vibrations from the clean face are r²SCAN+rVV10's harmonic ones for the same sort of state without the inhibitor, so they leave out any entropy that crowding takes. Estimated vibrations come from a rule of ours, which turns a gas's rigid motions into soft vibrations and is fitted to calculated ones, so their prefactors are only typical ones. On 919 calculated states, most of them outside that fit, it misses the free energy's thermal part by 12% on average (about 13-fold in a rate at 280 °C), and by far more with bulky ligands, so it's shifted to match a like calculated state where there is one. Every site is taken to cover 0.2 nm², to match the calculated one, to ignore its neighbours and to trap each molecule that strikes it while it's empty. Desorption follows from that by detailed balance. “At once” marks a constant over kT/h, about 10¹³ s⁻¹, where this theory fails and no spread is given. A reaction's rate is how fast an unreacted site is converted for good, if that were its only reaction. A product can fall back until its by-product leaves, or until a further step uses it up, which is assumed to take a second. Only the time that a site spends unreacted is counted, so a rate can exceed that step's. A layer's group that leaves as a molecule counts as lost only once it's in the gas. An H atom that splits off an arriving molecule on a metal is assumed not to return. The rate includes the wait for a molecule, so it can't exceed the collisions, and methods that all reach that limit may still differ on the barrier. Tunnelling, other conformers and a weakly bound molecule's free gliding are left out, so the spread isn't the whole error. These are single steps on an ideal face, and not rates of growth.", "celsius": [150, 250, 350], "pressures_Pa": {"precursor": 10, "inhibitor": 100, "co-reactant": 100}}, "surfaces": {"W(110)": {"is": "bare W(110)", "work_function_eV": {"r²SCAN+rVV10": 4.99}}, "SiO₂": {"is": "amorphous SiO₂ with 4.1 OH per nm²", "note": "This is one patch of 1.5 nm² of one glass, whose sites differ from each other and from other patches'. It has strained small rings, and hollows about 5 Å deep.", "slab's_band_edges_from_the_vacuum_eV": {"r²SCAN+rVV10": {"highest_filled": -8.15, "lowest_empty": -1.93}, "HSE06-D3(BJ)": {"highest_filled": -9.09, "lowest_empty": -1.75}}}}, "precursor_on_the_clean_surfaces": {"W(110)": {"cell": "1.13 nm², 64 atoms before the gas, 3×3 k-points and 510 eV", "whole_molecule": {"held_by": "4 bonds between its Hf and the face's W and 3 bonds between its Cl and the face's W", "shortest_distances_Å": {"its Hf to the face's W": 2.76, "its Cl to the face's W": 2.51}, "its_most_stretched_bond": "Hf–Cl, by 10%", "bader_charge_of_the_bound_molecule_e": -0.65, "binding_energy_eV": {"r²SCAN+rVV10": -3.09, "rev-vdW-DF2": -2.74, "optB88-vdW": -2.7, "spread": "0.39 eV (13%)"}, "vibrations": "calculated", "desorption": {"log10_prefactor_per_second_at_250_C": 17.4, "log10_rate_constant_per_second": {"r²SCAN+rVV10": [-18.1, -11.3, -6.7], "rev-vdW-DF2": [-14.0, -8.0, -3.9], "optB88-vdW": [-13.5, -7.6, -3.6], "spread": [4.6, 3.7, 3.1]}}}, "fastest_reaction_by_r²SCAN+rVV10_at_250_C": {"equation": "HfCl₄ → HfCl₃* + Cl*", "doubts": ["Some of these results are doubtful; see the notes after them."], "sort": "scission of its Hf–Cl bond", "lengths_at_its_top_Å": {"Hf–Cl, parting": 3.27}, "bader_charge_of_the_gas's_atoms_at_its_end_e": -1.16, "barrier_eV": {"r²SCAN+rVV10": 0.07, "rev-vdW-DF2": 0.12, "optB88-vdW": 0.26, "spread": "0.19 eV"}, "top_eV": {"r²SCAN+rVV10": -3.02, "rev-vdW-DF2": -2.62, "optB88-vdW": -2.44, "spread": "0.58 eV (19%)"}, "reaction_energy_eV": {"rev-vdW-DF2": -2.66, "optB88-vdW": -2.48}, "vibrations": "calculated", "log10_prefactor_per_second_at_250_C": 12.2, "notes_on_the_results": {"doubts": ["By r²SCAN+rVV10 at 250 °C its product mostly falls back, so its rate rests on the assumed further step, and would be higher if that is quicker, as when its parts move apart on the metal or one of them desorbs."]}}, "log10_rate_of_the_fastest_reaction_per_site_per_second": {"r²SCAN+rVV10": [-0.8, -0.7, -0.6], "rev-vdW-DF2": [-1.3, -1.1, -1.0], "optB88-vdW": [-3.1, -2.6, -2.2], "spread": [2.3, 1.9, 1.6]}}, "SiO₂": {"cell": "1.45 nm², 101 atoms before the gas, 1×1 k-points and 540 eV", "whole_molecule": {"held_by": "2 bonds between its Hf and the face's O and 2 hydrogen bonds between its Cl and the face's H", "shortest_distances_Å": {"its Hf to the face's O": 2.32, "its Cl to the face's H": 2.36}, "its_most_stretched_bond": "Hf–Cl, by 6%", "bader_charge_of_the_bound_molecule_e": -0.04, "binding_energy_eV": {"r²SCAN+rVV10": -1.32, "rev-vdW-DF2": -1.03, "optB88-vdW": -1.28, "HSE06-D3(BJ)": -1.36, "ωB97M-V": -1.44, "spread": "0.41 eV (31%)"}, "vibrations": "calculated", "desorption": {"log10_prefactor_per_second_at_250_C": 17.4, "log10_rate_constant_per_second": {"r²SCAN+rVV10": [3.0, 5.7, 7.6], "rev-vdW-DF2": [6.4, 8.5, 9.9], "optB88-vdW": [3.5, 6.2, 8.0], "HSE06-D3(BJ)": [2.5, 5.4, 7.3], "ωB97M-V": [1.6, 4.6, 6.7], "spread": [4.8, 3.9, 3.2]}}}, "fastest_reaction_by_r²SCAN+rVV10_at_250_C": {"equation": "O–H* + HfCl₄ → O–HfCl₃* + HCl", "sort": "exchange of its Cl with the face's O–H", "lengths_at_its_top_Å": {"O–H, parting": 1.39, "H–Cl, forming": 1.43, "Hf–O, forming": 2.1}, "barrier_eV": {"r²SCAN+rVV10": 0.59, "rev-vdW-DF2": 0.57, "optB88-vdW": 0.59, "HSE06-D3(BJ)": 0.63, "ωB97M-V": 0.72, "spread": "0.15 eV (25%)"}, "top_eV": {"r²SCAN+rVV10": -0.73, "rev-vdW-DF2": -0.47, "optB88-vdW": -0.69, "HSE06-D3(BJ)": -0.73, "ωB97M-V": -0.72, "spread": "0.26 eV (36%)"}, "reaction_energy_with_the_by_product_in_the_gas_eV": {"r²SCAN+rVV10": -0.56, "rev-vdW-DF2": -0.43, "optB88-vdW": -0.59, "HSE06-D3(BJ)": -0.66, "ωB97M-V": -0.67, "spread": "0.24 eV (43%)"}, "desorption_barrier_of_the_by_product_eV": {"r²SCAN+rVV10": 0.5, "rev-vdW-DF2": 0.4, "optB88-vdW": 0.49, "HSE06-D3(BJ)": 0.43, "ωB97M-V": 0.49, "spread": "0.10 eV (20%)"}, "vibrations": "calculated", "log10_prefactor_per_second_at_250_C": 12.5}, "log10_rate_of_the_fastest_reaction_per_site_per_second": {"r²SCAN+rVV10": [4.2, 4.1, 4.0], "rev-vdW-DF2": [4.1, 3.7, 3.1], "optB88-vdW": [4.2, 4.1, 4.0], "HSE06-D3(BJ)": [4.2, 4.1, 4.0], "ωB97M-V": [4.1, 4.1, 4.0], "spread": [0.1, 0.4, 0.9]}}}, "inhibitor_on_the_clean_surfaces": {"W(110)": {"cell": "1.13 nm², 64 atoms before the gas, 3×3 k-points and 570 eV", "whole_molecule": {"held_by": "2 bonds between its O and the face's W, 5 bonds between its C and the face's W and 1 bond between its F and the face's W", "shortest_distances_Å": {"its O to the face's W": 2.0, "its C to the face's W": 2.18, "its F to the face's W": 2.53}, "its_most_stretched_bond": "O–C, by 14%", "bader_charge_of_the_bound_molecule_e": -1.67, "binding_energy_eV": {"r²SCAN+rVV10": -3.76, "rev-vdW-DF2": -3.19, "optB88-vdW": -3.19, "spread": "0.57 eV (15%)"}, "vibrations": "calculated", "desorption": {"log10_prefactor_per_second_at_250_C": 20.1, "log10_rate_constant_per_second": {"r²SCAN+rVV10": [-24.6, -16.0, -10.2], "rev-vdW-DF2": [-17.8, -10.5, -5.6], "optB88-vdW": [-17.8, -10.5, -5.6], "spread": [6.8, 5.5, 4.6]}}}, "fastest_reaction_by_r²SCAN+rVV10_at_250_C": {"equation": "Hhfac → hfac* + H*, by O–H scission", "doubts": ["Some of these results are doubtful; see the notes after them."], "sort": "scission of its O–H bond", "lengths_at_its_top_Å": {"O–H, parting": 1.18}, "bader_charge_of_the_gas's_atoms_at_its_end_e": -2.72, "barrier_eV": {"r²SCAN+rVV10": 0.91, "rev-vdW-DF2": 0.89, "optB88-vdW": 0.94, "spread": "0.05 eV (5%)"}, "top_eV": {"r²SCAN+rVV10": -2.85, "rev-vdW-DF2": -2.3, "optB88-vdW": -2.25, "spread": "0.60 eV (21%)"}, "vibrations": "calculated", "log10_prefactor_per_second_at_250_C": 13.7, "notes_on_the_results": {"doubts": ["Its reaction energy is that of a lower form of the product, to which no way was calculated."]}}, "log10_rate_of_the_fastest_reaction_per_site_per_second": {"r²SCAN+rVV10": [4.5, 5.2, 5.2], "rev-vdW-DF2": [4.6, 5.2, 5.2], "optB88-vdW": [4.2, 5.1, 5.2], "spread": [0.4, 0.1, 0.0]}, "other_reactions": [{"equation": "Hhfac → C₅HF₆O₂* + H*, by C–H scission", "r²SCAN+rVV10": {"top_eV": -2.57}}]}, "SiO₂": {"cell": "1.45 nm², 101 atoms before the gas, 1×1 k-points and 570 eV", "whole_molecule": {"held_by": "1 hydrogen bond between its O and the face's H", "shortest_distances_Å": {"its O to the face's H": 1.84}, "bader_charge_of_the_bound_molecule_e": 0.0, "binding_energy_eV": {"r²SCAN+rVV10": -0.92, "rev-vdW-DF2": -0.8, "optB88-vdW": -1.08, "HSE06-D3(BJ)": -0.84, "ωB97M-V": -0.91, "spread": "0.28 eV (30%)"}, "vibrations": "calculated", "desorption": {"log10_prefactor_per_second_at_250_C": 18.2, "log10_rate_constant_per_second": {"r²SCAN+rVV10": [8.7, 10.5, 11.8], "rev-vdW-DF2": [10.1, 11.7, 12.7], "optB88-vdW": [6.8, 9.0, 10.5], "HSE06-D3(BJ)": [9.7, 11.3, 12.4], "ωB97M-V": [8.8, 10.6, 11.8], "spread": [3.3, 2.7, 2.2]}}}, "fastest_reaction_by_r²SCAN+rVV10_at_250_C": {"equation": "OH* + Hhfac → hfac* + H₂O", "sort": "condensation of its O–H with the face's O–H group", "lengths_at_its_top_Å": {"O–H, parting": 1.34, "Si–O, parting": 1.76, "H–O, forming": 1.1, "Si–O, forming": 2.14}, "barrier_eV": {"r²SCAN+rVV10": 1.14, "rev-vdW-DF2": 1.18, "optB88-vdW": 1.2, "HSE06-D3(BJ)": 1.27, "ωB97M-V": 1.27, "spread": "0.13 eV (11%)"}, "top_eV": {"r²SCAN+rVV10": 0.22, "rev-vdW-DF2": 0.39, "optB88-vdW": 0.13, "HSE06-D3(BJ)": 0.43, "ωB97M-V": 0.36, "spread": "0.30 eV (136%)"}, "reaction_energy_with_the_by_product_in_the_gas_eV": {"r²SCAN+rVV10": 0.0, "rev-vdW-DF2": 0.1, "optB88-vdW": -0.19, "HSE06-D3(BJ)": 0.01, "ωB97M-V": -0.12, "spread": "0.29 eV"}, "desorption_barrier_of_the_by_product_eV": {"r²SCAN+rVV10": 0.39, "rev-vdW-DF2": 0.31, "optB88-vdW": 0.36, "HSE06-D3(BJ)": 0.31, "ωB97M-V": 0.35, "spread": "0.08 eV (21%)"}, "vibrations": "calculated", "log10_prefactor_per_second_at_250_C": 10.7}, "log10_rate_of_the_fastest_reaction_per_site_per_second": {"r²SCAN+rVV10": [-5.2, -4.7, -4.4], "rev-vdW-DF2": [-7.2, -6.3, -5.7], "optB88-vdW": [-4.1, -3.8, -3.6], "HSE06-D3(BJ)": [-7.7, -6.8, -6.1], "ωB97M-V": [-6.9, -6.1, -5.5], "spread": [3.6, 3.0, 2.5]}, "other_reactions": [{"equation": "Hhfac → hfac* + H*, by O–H scission, opening one of the face's Si–O bonds", "r²SCAN+rVV10": {"top_eV": 0.11}, "notes_on_the_results": {"doubts": ["At 250 °C its product mostly falls back."]}}]}}, "inhibitor_layers": {"W(110)": {"form": "a layer of C₅HO₂F₆ from Hhfac, held by C–W, O–W and F–W bonds (Hhfac → C₅HO₂F₆* + ½ H₂)", "molecules_in_the_cell": 3, "molecules_per_nm2": 2.0, "height_Å": 4.3, "bonds_to_the_face": {"O–W": {"for_each_molecule": 4.0, "mean_Å": 2.13}, "C–W": {"for_each_molecule": 4.0, "mean_Å": 2.33}, "F–W": {"for_each_molecule": 1.0, "mean_Å": 2.45}}, "share_of_the_face_hidden_from_above": 0.83, "widest_opening_from_above_Å": 2.6, "widest_opening_with_one_missing_Å": 5.0, "energy_of_adding_the_first_eV": {"r²SCAN+rVV10": -4.16, "rev-vdW-DF2": -3.62, "optB88-vdW": -3.68, "spread": "0.54 eV (13%)"}, "loss_by_H₂O": {"equation": "C₅HF₆O₂* + H₂O → Hhfac + OH*", "top_eV": {"r²SCAN+rVV10": -0.49, "rev-vdW-DF2": -0.4, "optB88-vdW": -0.39, "spread": "0.10 eV (20%)"}, "note": "In r²SCAN+rVV10 its top is crossed far faster than this, and the rate is set by the escape of what leaves.", "reaction_energy_with_the_by_product_adsorbed_eV": {"r²SCAN+rVV10": -0.68, "rev-vdW-DF2": -0.55, "optB88-vdW": -0.57, "spread": "0.13 eV (19%)"}, "reaction_energy_with_the_by_product_in_the_gas_eV": {"r²SCAN+rVV10": 3.03, "rev-vdW-DF2": 2.57, "optB88-vdW": 2.67, "spread": "0.46 eV (15%)"}, "vibrations": "calculated", "log10_rate_per_molecule_per_second": {"r²SCAN+rVV10": [-29.3, -20.6, -15.8], "rev-vdW-DF2": [-22.4, -16.0, -12.0], "optB88-vdW": [-23.9, -17.0, -12.8], "spread": [6.9, 4.6, 3.8]}}}, "SiO₂": {"form": "a layer of C₅HO₂F₆ from Hhfac, held by O–Si bonds, in place of some of the face's OH (Hhfac + OH* → C₅HO₂F₆* + H₂O)", "molecules_in_the_cell": 4, "molecules_per_nm2": 2.8, "height_Å": 4.3, "bonds_to_the_face": {"O–Si": {"for_each_molecule": 1.0, "mean_Å": 1.66}}, "hydrogen_bonds": {"the face's O–H to its O": {"for_each_molecule": 0.5, "mean_Å": 1.79}}, "share_of_the_face_hidden_from_above": 0.89, "widest_opening_from_above_Å": 2.5, "widest_opening_with_one_missing_Å": 3.8, "face's_protons_left_in_the_cell": {"O–H": 2}, "energy_of_adding_the_first_eV": {"r²SCAN+rVV10": 0.0, "rev-vdW-DF2": 0.1, "optB88-vdW": -0.19, "HSE06-D3(BJ)": 0.01, "ωB97M-V": -0.12, "spread": "0.29 eV"}, "notes_on_the_results": {"doubts": ["By r²SCAN+rVV10 this form wouldn't be taken up in 100 s at 100 Pa and then stay for a second, between 100 and 300 °C, so the layer may not form.", "At 200 °C, with the inhibitor at 100 Pa and what it gives off at 0.1 Pa, this layer's free energy is about 0.9 eV a cell above that of a layer of 1 molecule, by r²SCAN+rVV10 and a lone molecule's thermal terms. So it would fill only with more of the inhibitor, or less of that gas."]}}}, "precursor_on_a_full_layer": {"W(110)": {"cell": "1.48 nm², with 126 atoms in the slab and its layer, 2×2 k-points and a cutoff of 570 eV", "not_searched": ["No further reaction was searched, since in the learned potential the precursor reacts freely with the face itself."], "whole_molecule": {"held_by": "bonding of its Hf to an inhibitor's F and bonding of its Cl to the face's W", "shortest_distances_Å": {"its Cl to the face's W": 2.66, "its Hf to an inhibitor's F": 2.44}, "height_of_its_Hf_above_the_undisturbed_layer's_highest_heavy_atom_Å": 0.3, "bader_charge_of_the_bound_molecule_e": 0.06, "binding_energy_eV": {"r²SCAN+rVV10": -0.75, "rev-vdW-DF2": -0.48, "optB88-vdW": -0.71, "spread": "0.27 eV (36%)"}, "vibrations": "estimated", "desorption": {"log10_prefactor_per_second_at_250_C": 18.3, "log10_rate_constant_per_second": {"r²SCAN+rVV10": [10.1, 11.7, 12.7], "rev-vdW-DF2": ["at once", "at once", "at once"], "optB88-vdW": [10.5, 12.0, 13.0]}}}, "fastest_reaction_by_r²SCAN+rVV10_at_250_C": {"equation": "HfCl₄ → HfCl₃* + Cl*", "doubts": ["Some of these results are doubtful; see the notes after them."], "sort": "scission of its Hf–Cl bond", "lengths_at_its_top_Å": {"Hf–Cl, parting": 3.32}, "barrier_eV": "Its top lies below the bound state that is given.", "top_eV": {"r²SCAN+rVV10": -1.56, "rev-vdW-DF2": -1.15, "optB88-vdW": -1.14, "spread": "0.42 eV (27%)"}, "reaction_energy_eV": {"r²SCAN+rVV10": -1.69, "rev-vdW-DF2": -1.28, "optB88-vdW": -1.23, "spread": "0.46 eV (27%)"}, "vibrations": "from the clean face and estimated", "notes_on_the_results": {"doubts": ["By r²SCAN+rVV10 at 250 °C its product mostly falls back, so its rate rests on the assumed further step, and would be higher if that is quicker.", "Its saddle wasn't followed down to the reactants and the products."]}}, "log10_rate_of_the_fastest_reaction_per_site_per_second": {"r²SCAN+rVV10": [4.1, 1.6, -0.9], "rev-vdW-DF2": [0.3, -2.4, -4.3], "optB88-vdW": [-0.2, -2.8, -4.6], "spread": [4.3, 4.4, 3.7]}}, "SiO₂": "It wasn't calculated, since this layer isn't shown to stay at any of these temperatures, by any of the methods."}, "precursor_on_a_layer_with_one_molecule_missing": {"W(110)": {"cell": "1.48 nm², with 112 atoms in the slab and its layer, 2×2 k-points and a cutoff of 570 eV", "not_searched": ["No further reaction was searched, since in the learned potential the precursor reacts freely with the face itself."], "whole_molecule": {"held_by": "bonding of its Hf to the face's W and bonding of its Cl to the face's W", "shortest_distances_Å": {"its Cl to the face's W": 2.6, "its Hf to the face's W": 2.83}, "height_of_its_Hf_above_the_undisturbed_layer's_highest_heavy_atom_Å": -1.8, "bader_charge_of_the_bound_molecule_e": -0.53, "binding_energy_eV": {"r²SCAN+rVV10": -2.49, "rev-vdW-DF2": -2.04, "optB88-vdW": -2.05, "spread": "0.45 eV (18%)"}, "vibrations": "estimated", "desorption": {"log10_prefactor_per_second_at_250_C": 18.3, "log10_rate_constant_per_second": {"r²SCAN+rVV10": [-10.6, -5.1, -1.3], "rev-vdW-DF2": [-5.2, -0.7, 2.3], "optB88-vdW": [-5.4, -0.8, 2.2], "spread": [5.4, 4.4, 3.6]}}}, "fastest_reaction_by_r²SCAN+rVV10_at_250_C": {"equation": "HfCl₄ → HfCl₃* + Cl*", "doubts": ["Some of these results are doubtful; see the notes after them."], "sort": "scission of its Hf–Cl bond", "lengths_at_its_top_Å": {"Hf–Cl, parting": 3.34}, "barrier_eV": "Its top lies below the bound state that is given.", "top_eV": {"r²SCAN+rVV10": -2.53, "rev-vdW-DF2": -2.12, "optB88-vdW": -2.11, "spread": "0.42 eV (17%)"}, "reaction_energy_eV": {"r²SCAN+rVV10": -2.75, "rev-vdW-DF2": -2.31, "optB88-vdW": -2.27, "spread": "0.48 eV (17%)"}, "vibrations": "from the clean face and estimated", "notes_on_the_results": {"doubts": ["By r²SCAN+rVV10 at 250 °C its product mostly falls back, so its rate rests on the assumed further step, and would be higher if that is quicker, as when its parts move apart on the metal or one of them desorbs."]}}, "log10_rate_of_the_fastest_reaction_per_site_per_second": {"r²SCAN+rVV10": [3.0, 2.5, 2.2], "rev-vdW-DF2": [3.1, 2.6, 2.3], "optB88-vdW": [2.6, 2.2, 2.0], "spread": [0.5, 0.4, 0.3]}, "other_reactions": [{"equation": "HfCl₄ → its products* (Hf–Cl parted)", "doubts": ["Some of these results are doubtful; see the notes after them."], "r²SCAN+rVV10": {"reaction_energy_eV": -2.34}, "notes_on_the_results": {"doubts": ["No barrier was found.", "At 250 °C its product mostly falls back.", "That nothing hinders its way from the gas is the learned potential's finding alone."]}}]}, "SiO₂": "It wasn't calculated, since this layer isn't shown to stay at any of these temperatures, by any of the methods."}, "comparison": {"about": "These are calculated steps on ideal slabs, and no forecast of whether or where a film grows, even where the methods agree. A rule that we built on such steps called 22 of 50 published cases of selective deposition rightly (44%), where always saying “no selectivity” gets 25. What follows comes from the same states as the rates above. The precursor's uptake is how often an empty site gains it for at least a second. Where the bound molecule stays that long, every collision is assumed to count, less any that a calculated saddle before that state turns back. Otherwise it's the collisions times the chance of its likeliest reaction that leaves its central atom there. It has a range where a product can fall back or carry that atom off, or where the whole molecule, if it ignored its neighbours, would fill most sites but leaves within a second, as the further step that uses that state up takes a second or no time. Where r²SCAN+rVV10 has a by-product leave within that second, its calculated exit is the further step, and gives no range. By our own criterion the inhibitor stays where a lone molecule takes the layer's form within 100 s at 100 Pa, and then can't return to the gas within a second. A form that loses an H to a metal, or an acidic one to a bare metallic nitride's N or a metal's adsorbed O (whose hop to the metal is assumed), stays instead unless it's over 0.2 eV uphill in free energy, with that H adsorbed or gone as H₂ at 0.1 Pa, and always where we lack the H's energy. The layer is then taken to be complete, unless heat removes one of its molecules, or takes one over the top of a scission on a metal (other than a β hydrogen's), within a second, which may only thin it, and the precursor then has no rate. Nor has it where a form that wouldn't last crosses such a top, or loses one of two fragments other than H, sooner than it returns to the gas. Otherwise, where no form stays the surface is taken to be clean, though a few molecules may still break there, and where only another form does, whose layer wasn't calculated, the precursor has no rate. A layer is full by our own cut-off on what a further molecule gains, and a missing molecule's site is as it was before the inhibitor came. Further bonds, cross-links and reactions of a molecule's leftover ligands are left out, and only a few sorts of loss were searched. A form that has given off a by-product is assumed not to return, though on a hydroxylated oxide it might, by taking a neighbouring OH's proton.", "the_inhibitor's_fate": {"W(110)": {"note": "These leave out its decomposition, which has no calculated rate.", "r²SCAN+rVV10": ["stays unless it decomposes", "stays unless it decomposes", "stays unless it decomposes"], "rev-vdW-DF2": ["stays unless it decomposes", "stays unless it decomposes", "stays unless it decomposes"], "optB88-vdW": ["stays unless it decomposes", "stays unless it decomposes", "stays unless it decomposes"]}, "SiO₂": {"r²SCAN+rVV10": ["reacts too slowly to stay", "reacts too slowly to stay", "reacts too slowly to stay"], "rev-vdW-DF2": ["reacts too slowly to stay", "reacts too slowly to stay", "reacts too slowly to stay"], "optB88-vdW": ["reacts too slowly to stay", "reacts too slowly to stay", "reacts too slowly to stay"], "HSE06-D3(BJ)": ["reacts too slowly to stay", "reacts too slowly to stay", "reacts too slowly to stay"], "ωB97M-V": ["reacts too slowly to stay", "reacts too slowly to stay", "reacts too slowly to stay"]}}, "log10_of_the_precursor's_uptake_on_W(110)_over_that_on_SiO₂": {"without the inhibitor": {"r²SCAN+rVV10": [0.0, 0.0, 0.0], "rev-vdW-DF2": [0.1, 0.4, 1.0], "optB88-vdW": [0.0, 0.0, 0.1], "spread": [0.1, 0.4, 1.0]}}, "at_250_C": {"the inhibitor": "By r²SCAN+rVV10, on W(110) the inhibitor stays unless it decomposes, and on SiO₂ it reacts too slowly to stay. On W(110) one more molecule would still lower the free energy, by about 1.2 eV, so a real layer is probably denser, and may block better. On W(110) no rate is given for the layer's loss by heat. On SiO₂ the inhibitor would react in about 10^4.7 s, so a longer dose or a slightly lower barrier would leave some of it.", "without the inhibitor": "By r²SCAN+rVV10, on W(110) the precursor binds by 3.1 eV and stays, and is assumed to be taken up at every collision, which is an upper limit, as any barrier on its way in is left out. On SiO₂ the precursor is taken up by reacting (O–H* + HfCl₄ → O–HfCl₃* + HCl), at about 10^4 s⁻¹. Its calculated uptake is within tenfold on the two by all 3 methods. It's over 1 s⁻¹ on both by all 3 methods."}}}